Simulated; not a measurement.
{"formula": "TaNbVRu", "space_group": "P4mm", "property": "Bader charges", "method": {"name": "r²SCAN, with Bader's analysis of the density", "program": "our DFT code", "known_error": "In our tests on over 100 crystals, our DFT code's and VASP's mean charges of an element differed by 0.01 e in the median, and by about 0.3 e at most, in perchlorates, where our DFT code's match a calculation with all the electrons."}, "notes": ["A Bader charge is not an oxidation state: in a salt it's usually smaller, and in an alloy it also counts how the atoms share the space.", "Our own script averages the atoms' charges, and gives any maximum of the density on a bond between two like atoms of a non-metal or metalloid to those atoms.", "Electrons between the atoms, as in an electride, count as an atom's unless the density has a maximum there.", "The values leave out spin–orbit coupling."], "values": {"mean_charges_e": {"Ta": 0.45, "Nb": 0.52, "V": 0.3, "Ru": -1.27}, "mean_basin_volumes_Å3": {"Ta": 16.1, "Nb": 15.4, "V": 12.2, "Ru": 18.8}}, "structure": {"cell": {"a": 3.135, "c": 6.357}, "sites": [["Ta", "1a", 0, 0, 0], ["Nb", "1a", 0, 0, 0.4923], ["V", "1b", 0.5, 0.5, 0.2469], ["Ru", "1b", 0.5, 0.5, 0.7484]], "relaxed_in": "r²SCAN", "starting_structure": "a calculated one from the Alexandria database"}, "ground_state": {"method": "r²SCAN", "program": "our DFT code", "energy_above_hull_meV_per_atom": 16, "magnetic_order": "none"}, "run_times": {"this_property": ["Our DFT code, r²SCAN single point with Bader charges (4 atoms, 3,388 k-points): 34 s on 4 vCPUs (AMD EPYC)."]}}